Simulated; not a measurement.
{"formula": "Ta", "space_group": "Im-3m", "property": "sound speeds, the Debye temperature, and rough estimates of the thermal conductivity", "method": {"name": "Christoffel's equation for sound, starting from the crystal as relaxed in AM05", "program": "VASP 6.6.1", "run_in": "AM05", "by_quantity": ["Debye temperature, longitudinal speed of sound, transverse speed of sound: AM05, from the elastic constants"], "in_general": "The elastic constants, from strained cells in the ground state's own method, give the speeds and the Debye temperature. Cahill's model gives the conductivity of a glass, and Slack's formula a rough one for the crystal, with no scattering calculated and the anharmonicity guessed from Poisson's ratio. In our test on 51 measured crystals, with r²SCAN's elastic constants, Slack's was typically off by a factor of 2.6, either way. The ground state's own program gives the stresses. Our own scripts fit the elastic constants to them, and apply the published formulas."}, "values": {"longitudinal_sound_speed_of_a_polycrystal_in_km/s": 4.19, "shear_sound_speed_of_a_polycrystal_in_km/s": 2.0, "Debye_mean_of_the_sound_speeds_in_km/s": 2.25, "highest_sound_speed_in_any_direction_in_km/s": 4.29, "lowest_sound_speed_in_any_direction_in_km/s": 1.8, "acoustic_impedance_of_a_polycrystal_in_MRayl": 71.6, "Debye_temperature_from_the_elastic_constants_in_K": 257, "least_lattice_thermal_conductivity_at_300_K_by_Cahill's_model_in_W/(m_K)": 0.63, "lattice_thermal_conductivity_at_300_K_by_Slack's_formula_in_W/(m_K)": null}, "structure": {"cell": {"a": 3.277}, "sites": [["Ta", "2a", 0, 0, 0]], "relaxed_in": "AM05", "starting_structure": "a measured one from the Crystallography Open Database"}, "notes_on_the_results": {"notes": ["Sound, from the elastic constants by VASP's AM05: in a polycrystal 4.19 km/s lengthwise and 2.00 in shear, from a bulk modulus of 209 GPa, a shear modulus of 68.4 GPa and a density of 17.08 g/cm³. Its acoustic impedance is 71.6 MRayl.", "The three waves' speeds in km/s are 4.07, 2.15 and 2.15 along a. Over all directions they range from 1.80 to 4.29.", "Debye temperature: 257 K, from a mean speed of 2.25 km/s, which is over the single crystal's directions and weights the slowest waves most.", "Cahill's model gives 0.63 W/(m K) at 300 K for the conductivity that its lattice would have as a glass, which is roughly the least that it could have.", "In AM05 it is a metal, whose electrons carry and scatter heat, so Slack's estimate is left out."]}, "run_times": {"this_calculation": ["The learned potential PET-OMat, finite-difference Hessian to precondition DFT's relaxation, 2 runs (1 atom): 1 s each on 4 vCPUs (AMD EPYC).", "VASP, AM05 relaxation in a fixed cell for the elastic constants, 2 runs (1 atom, 29×29×29 k-mesh, 1 step): 77 to 88 s each on 16 vCPUs (AMD EPYC).", "Together these used 44 vCPU-minutes."]}}